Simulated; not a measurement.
{"formula": "CuC4N2H4Cl2", "space_group": "C2/m", "property": "surface energy and band edges", "of": {"face": "(0 0 1)", "termination": "Cl, with 2 H at 1.19 Å beneath it as cut"}, "method": {"name": "r²SCAN+rVV10 on a slab, with HSE06 for the band edges that are marked so", "program": "dft", "known_error": "Magnets with a gap are untested, and on ten faces of other crystals ionisation energies were on average 0.8 eV too low in r²SCAN and 0.4 eV off in HSE06, and up to 1.7 and 1.1 too low."}, "notes": ["The slab was started in the crystal's magnetic order, and no other was tried at the face.", "The band edges are the crystal's own, and leave out the face's states in the gap.", "Layers, chains or molecules can stay where the learned potential left them, with forces under the limit, so the outer atoms' moves are unsure.", "The moments are sizes, for each element's outermost atoms, however deep those lie. Each is within a sphere whose radius is about 0.4 of its atom's shortest bond, so a change in that bond at the face changes the value by that alone.", "The cut breaks 5.0 Cu–Cl (2.86 Å) bonds per nm², for the two new faces together.", "The slab's atoms weren't shaken in DFT, so any distortion that orders the orbitals at the face may have been missed. In our tests with a U on six faces whose ions have a choice of orbitals, shaking lowered two surface energies, by 12 and 23%.", "The slab is bare and stoichiometric. A learned potential (PET-OMat) chose its cut and starting positions, from which r²SCAN+rVV10 relaxed it, with its middle held. A reconstruction may have been missed.", "The remaining notes are on the crystal's structure and ground state.", "r²SCAN binds monovalent Cu in halides too weakly against divalent Cu and the metal, by 0.3 to 0.5 eV for each Cu atom in our tests against measurement. So it makes the real CuCl, CuBr and CuI unstable, and halides with less Cu too stable.", "Without a U, the gap in r²SCAN+rVV10 of a compound with moments on an open d shell can be several times too narrow.", "r²SCAN+rVV10 can choose the wrong magnetic order, or give one to a crystal that really has none."], "structure": {"cell": {"a": 11.844, "b": 6.785, "c": 3.653, "beta": 96.85}, "sites": [["Cu", "2a", 0, 0, 0], ["C", "8j", 0.0922, 0.3979, 0.9353], ["N", "4g", 0, 0.2964, 0], ["H", "8j", 0.1664, 0.316, 0.8782], ["Cl", "4i", 0.1523, 0, 0.4487]], "relaxed_in": "r²SCAN+rVV10", "starting_structure": "a measured one from the Crystallography Open Database", "slab": {"atoms": 130, "thickness_A": 18.1, "surface_cell": {"a": 6.83, "b": 11.77, "gamma": 90.4}}}, "values": {"surface_energy_J_per_m2": 0.26, "ionisation_energy_eV": 7.12, "electron_affinity_eV": 5.72, "ionisation_energy_hse06_eV": 8.07, "electron_affinity_hse06_eV": 4.91, "gap_at_face_eV": 1.11, "filled_surface_states_above_valence_top_eV": 0.29, "tensile_surface_stress_averaged_over_directions_N_per_m": 0.1, "outer_atoms_move_out_from_slab_middle_A": {"Cl": -0.03}, "moment_within_spheres_of_topmost_atoms_μB": {"Cu": 0.59}, "their_moment_within_spheres_in_the_crystal_μB": {"Cu": 0.6}}, "ground_state": {"method": "r²SCAN+rVV10", "program": "dft", "energy_above_hull_meV_per_atom": 218, "magnetic_order": "antiferromagnetic"}, "run_times": {"this_property": ["The learned potential PET-OMat, first guess at the structure, which DFT may not use (26 atoms): 14 s on 4 vCPUs (Intel Xeon).", "The learned potential PET-OMat, screening and relaxations of candidate slabs, 5 runs: from 9 s (at most 96 atoms) to 17 min (at most 200 atoms, 7 faces) on 16 vCPUs (AMD EPYC), summing to 31 min.", "r²SCAN+rVV10 relaxation in a fixed cell, 6 runs (spin-polarised, cell with vacuum): from 39 s (78 atoms, 6 k-points, 7 steps) to 1.9 min (130 atoms, 6 k-points, 5 steps) on 16 vCPUs, summing to 7.0 min.", "r²SCAN+rVV10 single point, 12 runs (spin-polarised): from 7 s (26 atoms, 45 k-points) to 76 s (156 atoms, 6 k-points, cell with vacuum) on 16 vCPUs, summing to 5.1 min.", "r²SCAN+rVV10 single point with band energies, 4 runs (spin-polarised): from 6 s (26 atoms, 3×3×3 k-mesh, bands at 1 k-point) to 3.6 min (156 atoms, 6 k-points, bands at 17 k-points, cell with vacuum) on 16 vCPUs, summing to 8.1 min.", "HSE06 single point with band energies (26 atoms, 3×3×3 k-mesh, bands at 4 k-points, spin-polarised): 47 s on 16 vCPUs (AMD EPYC).", "HSE06 single point, 3 runs (spin-polarised, cell with vacuum): from 60 s (52 atoms, 4 k-points) to 3.5 min (78 atoms, 4 k-points) on 16 vCPUs, summing to 5.8 min.", "Together these used 15 vCPU-hours.", "These runs were for 3 cuts of its faces together."]}}